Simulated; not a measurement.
{"formula": "MnAu3Te4", "space_group": "P-43m", "property": "magnetic moments under pressure", "method": {"name": "r²SCAN+rVV10, from cells of slightly less and more volume with the shape and atoms relaxed, at 0 K", "program": "dft", "known_error": "In our tests of r²SCAN on three strongly magnetic metals, the net moment's fall with pressure was within 12% of the measured one in two of them, but three times too small in YFe₂, and in 29 crystals whose d ln m/d ln V was 1 or more, another meta-GGA found no magnetic order in half, and typically differed by a factor of two in the rest."}, "notes": ["The values leave out spin–orbit coupling.", "The remaining notes are on the crystal's structure and ground state.", "r²SCAN+rVV10 can give a metal moments that are too large, or that the real one lacks, and can choose the wrong order."], "values": {"log_moment_slope_with_log_volume": 0.1, "hydrostatic_bulk_modulus_GPa": 37.4}, "structure": {"cell": {"a": 5.965}, "sites": [["Mn", "1a", 0, 0, 0], ["Au", "3d", 0.5, 0, 0], ["Te", "4e", 0.28, 0.28, 0.28]], "relaxed_in": "r²SCAN+rVV10", "starting_structure": "a calculated one from the Alexandria database"}, "ground_state": {"method": "r²SCAN+rVV10", "program": "dft", "energy_above_hull_meV_per_atom": 98, "magnetic_order": "antiferromagnetic"}, "notes_on_the_results": {"notes": ["With 2% less and more volume (steps of 0.02 in ln V), and the shape and atoms relaxed, in the same magnetic order, the pressure changes by +0.81 and −0.69 GPa, which is a bulk modulus of 37.4 GPa.", "The integral of the spin density's size, which is 0.62 μB per atom, changes by −0.22% when squeezed and by +0.18% when stretched, so d ln m/d ln V is 0.10."]}, "run_times": {"this_property": ["r²SCAN+rVV10 relaxation in a fixed cell, 3 runs (16 atoms, 6×6×6 k-mesh, spin-polarised): from 60 s (2 steps) to 76 s (3 steps) on 16 vCPUs (Intel Xeon), summing to 3.4 min."]}}